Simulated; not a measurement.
{"formula": "CaCo", "space_group": "R-3m", "property": "Bader charges", "method": {"name": "r²SCAN+rVV10, with Bader's analysis of the density", "program": "our DFT code", "known_error": "In our tests on over 100 crystals, our DFT code's and VASP's mean charges of an element differed by 0.01 e in the median, and by about 0.3 e at most, in perchlorates, where our DFT code's match a calculation with all the electrons."}, "notes": ["A Bader charge is not an oxidation state: in a salt it's usually smaller, and in an alloy it also counts how the atoms share the space.", "Our own script averages the atoms' charges, and gives any maximum of the density on a bond between two like atoms of a non-metal or metalloid to those atoms.", "Electrons between the atoms, as in an electride, count as an atom's unless the density has a maximum there.", "The remaining notes are on the crystal's structure and ground state.", "r²SCAN puts the magnetic metals Cr, Fe and Co too low in energy beside many of their compounds, so one that has been made can seem unstable, most of all where that element is among its competing phases.", "r²SCAN+rVV10 can give a metal moments that are too large, or that the real one lacks, and can choose the wrong order."], "caution": "The crystal's structure or ground state is in some doubt; see the notes after the results.", "values": {"mean_charges_e": {"Ca": 1.0, "Co": -1.0}, "mean_basin_volumes_Å3": {"Ca": 24.7, "Co": 24.8}}, "structure": {"cell": {"a": 3.866, "c": 22.974}, "sites": [["Ca", "6c", 0, 0, 0.0879], ["Co", "6c", 0, 0, 0.333]], "relaxed_in": "r²SCAN+rVV10", "starting_structure": "a calculated one from the Alexandria database"}, "ground_state": {"method": "r²SCAN+rVV10", "program": "our DFT code", "energy_above_hull_meV_per_atom": 114, "magnetic_order": "antiferromagnetic"}, "notes_on_the_results": {"notes": ["The remaining notes are on the crystal's structure and ground state.", "Against the structure on which the magnetic orders were first compared, the lowest one's relaxation strains the crystal by up to 2.9%."]}, "run_times": {"this_property": ["Our DFT code, r²SCAN+rVV10 single point with Bader charges (8 atoms, 1,323 k-points, spin-polarised): 31 s on 16 vCPUs (AMD EPYC)."]}}